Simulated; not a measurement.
{"formula": "Ag3InAl2Se6", "space_group": "I-4", "property": "spin–orbit splittings at the band edges", "method": {"name": "r²SCAN with spin–orbit coupling", "program": "dft", "known_error": "In our tests on 11 semiconductors with no atom heavier than tellurium, r²SCAN's split-off energies were typically 5% under the measured ones (in Carrier and Wei, arXiv:cond-mat/0403409), while its gaps are usually too narrow, and its spin splittings have had only one test against measurement (Sakano et al., arXiv:1205.3005)."}, "notes": ["The bands, and so the gap, were made self-consistent with spin–orbit coupling, with no atom moved.", "Coordinates of k are in the reciprocal axes of the conventional cell.", "The remaining notes are on the crystal's structure and ground state.", "r²SCAN+rVV10 puts Cu's and Ag's filled d levels too high, so such a compound's gap is typically 0.6 to 1.1 eV too narrow, and can close."], "values": {"r²SCAN_gap_without_the_coupling_eV": 1.28, "r²SCAN_gap_with_the_coupling_eV": 1.24, "valence_top_at": "near k = (0.04, 0, 0)", "conduction_bottom_at": "Γ", "valence_split_off_energy_eV": 0.19, "valence_spin_splitting_meV": 27, "valence_spin_splitting_coefficient_α_eV_Å": 0.3, "conduction_spin_splitting_meV": 0, "conduction_spin_splitting_coefficient_α_eV_Å": "under 0.05"}, "structure": {"cell": {"a": 6.024, "c": 33.53}, "sites": [["Ag", "2a", 0, 0, 0], ["Ag", "2c", 0, 0.5, 0.25], ["Ag", "4e", 0, 0, 0.3365], ["Ag", "4f", 0, 0.5, 0.5792], ["In", "4e", 0, 0, 0.166], ["Al", "2b", 0, 0, 0.5], ["Al", "2d", 0, 0.5, 0.75], ["Al", "4f", 0, 0.5, 0.0804], ["Se", "8g", 0.2134, 0.2517, 0.4601], ["Se", "8g", 0.2269, 0.2609, 0.12], ["Se", "8g", 0.2319, 0.2677, 0.7902]], "relaxed_in": "r²SCAN+rVV10", "starting_structure": "a guess, made by putting other elements into another crystal's structure, and relaxing or resizing it with learned potentials"}, "ground_state": {"method": "r²SCAN+rVV10", "program": "dft", "energy_above_hull_meV_per_atom": 1, "magnetic_order": "none"}, "notes_on_the_results": {"notes": ["Without the coupling, the valence edge at Γ has three levels within 201 meV. With it, the second pair of levels there lies 162 meV lower than the first, and the third 321 meV lower. That fits one threefold level which the crystal field has split, with a split-off energy of 194 meV, though the levels' orbitals weren't examined.", "Without the coupling, the conduction edge isn't a threefold level that lies clear of the other bands, so it gets no split-off energy.", "Spins at the valence edge: the band's two branches lie 27 meV apart. The edge lies 0.043 Å⁻¹ from Γ, where time reversal makes them meet, and 5.6 meV higher than the band there. Near Γ they part by 2αk, with a linear coefficient α of 0.30 eV Å across [0 0 1] and next to nothing along it. The spins turn the opposite way to k as k goes round the point, in Dresselhaus's pattern. Their component along any one axis makes up at most 50% of their squared length, with each direction of k weighted by its splitting squared. Rashba's pattern makes up 0% of the spins' squared length, with the same weights.", "Spins at the conduction edge: the band's two branches lie within 1 meV of each other. Near Γ they have no splitting that is linear in k, or one with a coefficient under 0.05 eV Å. The fit gives about 0.034, which is too small to be resolved here."]}, "run_times": {"this_property": ["r²SCAN single point (24 atoms, 25 k-points): 26 s on 4 vCPUs (AMD EPYC).", "r²SCAN single point (24 atoms, 72 k-points): 22 s on 16 vCPUs (AMD EPYC).", "r²SCAN single point with band energies, 2 runs (24 atoms, 25 k-points): 26 s (bands at 13 k-points) and 31 s (bands at 32 k-points) on 16 vCPUs (AMD EPYC).", "r²SCAN+SOC single point with band energies (24 atoms, 25 k-points, with a search for the band edges over many further k-points): 2.4 min on 16 vCPUs (AMD EPYC).", "Together these used 60 vCPU-minutes."]}}